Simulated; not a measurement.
{"material": "Pmmn Cu₃Al(100) on Pm-3m NdZn(111)", "family": "joints between two conductors", "design": {"substrate": "NdZn", "film": "Cu3Al", "fit": 1}, "method": "One abrupt interface between two stoichiometric slabs in vacuum, at 0 K, with the film strained to the substrate. Indices are on the axes of each space group's standard setting. Each crystal was relaxed beforehand in r²SCAN+rVV10 in VASP. The learned potential PET-MAD ranked its faces and endings, and with D3 chose the arrangement, and but for magnetic metals and some other magnets set the film's thinning and inner displacements and each slab's far face, which DFT holds as they are. r²SCAN+rVV10 in our DFT code (PAW, 480 eV, dipole correction) relaxed up to 6 Å on each side of the interface, and the same atoms of each slab alone, for up to three pairs of endings. The values are those of the pair with the highest work of separation less the cost of its two cuts, which is the potential's less what the bare slabs gain in DFT.", "check_against_measurements": {"summary": "The works were compared with published values for 30 pairs. The 6 pairs of solid elements, whose values rest on estimated surface energies, were 0.27 J/m² off (root mean square), but the 24 of a metal on a carbide, nitride or boride, mostly measured as liquid drops and then raised by 28% (the median by which the solid metals' calculated surface energies exceed their liquids' measured surface tensions), were 1.3 J/m² too high on average, and their differences hardly beat predicting none (1.15 against 1.26 J/m²). The work functions of 41 faces, nearly all of elements, were 0.31 eV off, and 0.11 eV too low on average. Works between other compounds, and the distance, are unchecked. About a fifth of the library was added after this comparison: most of its magnets, ordered alloys and semimetals, every crystal of over 24 atoms, and those with Pr, Nd or a noble gas.", "properties": {"work of separation": {"bar": "missed, with an error in a change of 1.18 J/m², against a bar of 0.45 and 1.44 for predicting no change", "least_change_taken_as_resolved": "1.45 J/m²"}, "contact potential": {"bar": "missed, with an error in a change of 0.41 eV, against a bar of 0.30 and 0.82 for predicting no change", "least_change_taken_as_resolved": "0.45 eV"}}}, "warnings": ["The 4f electrons of Nd are held in the core, as for a trivalent atom, by pslibrary's PAW files with an added f projector that was set by agreement with VASP.", "Nothing tests how far the two crystals would react in time, or whether this interface could be grown. Other faces, endings or oxygen contents can give very different values."], "substrate": {"formula": "NdZn", "space_group": "Pm-3m", "lattice_lengths_A": [3.652, 3.652, 3.652], "face": "(111)", "cells_in_the_ending": 1, "outer_planes_before_relaxing": "Zn, Nd at 1.1 Å, Zn at 2.1 Å", "on_the_relaxed_bare_face": "each element's outermost atom lies at a depth of 0.0 Å for Zn and 0.8 Å for Nd", "bare_work_function_eV": 3.76}, "film": {"formula": "Cu3Al", "space_group": "Pmmn", "lattice_lengths_A": [4.175, 5.096, 4.498], "face": "(100)", "cells_in_the_ending": 1, "outer_planes_before_relaxing": "Cu₃Al, Cu₃Al at 2.1 Å", "on_the_relaxed_bare_face": "each element's outermost atom lies at a depth of 0.0 Å for Al and 0.1 Å for Cu", "note": "The lattice lengths are the unstrained crystal's, and the bare levels the strained film's.", "bare_work_function_eV": 4.92}, "fit": "2 cells of Cu₃Al(100) on 2 of NdZn(111), with [010] along [10-1], in 46.2 Å² and 72 atoms; the film is strained by +1.3% and −0.6% in the plane and +0.0% along its normal", "values": {"work_of_separation_J_per_m2": 2.48, "shortest_distance_across_A": 2.45, "contact_potential_eV": 1.16}, "standard_errors": {}, "definitions": {"work_of_separation_J_per_m2": "The energy to part the interface into two relaxed slabs, with the film still strained.", "shortest_distance_across_A": "The shortest distance between an atom of the substrate and one of the film.", "contact_potential_eV": "The film's work function less the substrate's, on the bare faces that join."}, "search": ["the learned potential PET-MAD, with D3's dispersion, relaxed 32 placings of 2 pairs of endings, and has a work of separation of 2.59 J/m² for this one", "NdZn ends, before relaxing and in one cell of its face, in Zn, Nd at 1.1 Å, Zn at 2.1 Å", "Cu₃Al ends, before relaxing and in one cell of its face, in Cu₃Al, Cu₃Al at 2.1 Å", "the potential has no spin, and was given La in place of Nd"], "other_endings": ["in the same DFT with NdZn ending in Nd, Zn at 1.1 Å, Nd at 2.1 Å, which ranks 0.40 J/m² behind: contact potential +2.42 eV and work of separation 2.10 J/m², with a bare work function of 2.51 eV for NdZn and Cu–Nd nearest across (its joined cell's furthest atom, of Nd, moved 0.50 Å; less sure, for a slab that may have changed form)"], "bonding": "shortest distance across 2.45 Å (Cu–Zn, the film's atom first); contacts within 1.17 times their covalent radii and 0.7 Å of both atoms' shortest: Cu–Zn 8.7 per nm² at 2.45–2.49 Å, Al–Zn 4.3 per nm² at 2.71 Å, Cu–Nd 4.3 per nm² at 2.81 Å", "structure": {"cell_A": [[5.165, 0.0, 0.0], [0.0, 8.945, 0.0], [0.0, 0.0, 38.4]], "symbols": "Nd Zn Nd Zn Nd Zn Nd Zn Nd Zn Nd Zn Nd Zn Nd Zn Nd Zn Nd Zn Nd Zn Nd Zn Cu Cu Cu Al Cu Cu Cu Al Cu Cu Cu Al Cu Cu Cu Al Cu Cu Cu Al Cu Cu Cu Al Cu Cu Cu Al Cu Cu Cu Al Cu Cu Cu Al Cu Cu Cu Al Cu Cu Cu Al Cu Cu Cu Al", "substrate_atoms": 24, "positions_from_the_learned_potential_A": [[5.15, 8.93, 7.17], [5.15, 2.97, 8.14], [2.57, 1.48, 9.26], [5.16, 8.94, 10.26], [5.16, 2.98, 11.42], [2.58, 1.49, 12.52], [5.16, 0.0, 13.58], [5.08, 2.99, 14.77], [2.49, 1.48, 15.65], [4.87, 8.91, 17.05], [0.29, 2.92, 18.16], [2.92, 1.39, 18.65], [2.57, 4.46, 7.17], [2.57, 7.44, 8.14], [5.15, 5.95, 9.26], [2.58, 4.47, 10.26], [2.58, 7.45, 11.42], [5.16, 5.96, 12.52], [2.58, 4.47, 13.58], [2.67, 7.46, 14.75], [0.1, 5.96, 15.64], [2.89, 4.43, 17.03], [2.31, 7.37, 18.15], [4.84, 5.87, 18.65], [1.3, 2.09, 31.14], [0.02, 4.33, 31.14], [2.6, 4.33, 31.14], [3.89, 2.09, 31.23], [3.88, 5.07, 29.07], [5.16, 2.83, 29.07], [2.6, 2.83, 29.07], [1.3, 5.06, 29.08], [1.3, 2.09, 27.01], [0.01, 4.32, 27.01], [2.59, 4.32, 27.01], [3.88, 2.09, 27.01], [3.88, 5.06, 24.94], [0.01, 2.83, 24.94], [2.59, 2.84, 24.94], [1.3, 5.06, 24.94], [1.31, 2.07, 22.87], [0.01, 4.34, 22.88], [2.59, 4.32, 22.83], [3.85, 2.08, 22.88], [3.86, 5.06, 20.74], [5.14, 2.83, 20.93], [2.58, 2.85, 20.69], [1.31, 5.07, 20.69], [1.3, 6.56, 31.14], [0.02, 8.8, 31.14], [2.6, 8.8, 31.14], [3.89, 6.56, 31.23], [3.88, 0.6, 29.07], [5.16, 7.3, 29.07], [2.6, 7.3, 29.07], [1.3, 0.59, 29.08], [1.3, 6.56, 27.01], [0.01, 8.79, 27.01], [2.59, 8.79, 27.01], [3.88, 6.57, 27.01], [3.89, 0.59, 24.94], [0.01, 7.31, 24.94], [2.6, 7.3, 24.94], [1.3, 0.58, 24.94], [1.3, 6.55, 22.87], [0.02, 8.79, 22.83], [2.6, 8.81, 22.88], [3.92, 6.55, 22.88], [3.91, 0.59, 20.74], [0.01, 7.32, 20.69], [2.63, 7.31, 20.93], [1.3, 0.6, 20.69]], "relaxed_positions_A": [[5.15, 8.93, 7.17], [5.15, 2.97, 8.14], [2.57, 1.48, 9.26], [5.16, 8.94, 10.26], [5.16, 2.98, 11.42], [2.58, 1.49, 12.52], [5.16, 0.0, 13.58], [5.12, 2.98, 14.64], [2.54, 1.48, 15.62], [4.93, 8.92, 16.92], [0.26, 2.94, 17.99], [2.92, 1.42, 18.59], [2.57, 4.46, 7.17], [2.57, 7.44, 8.14], [5.15, 5.95, 9.26], [2.58, 4.47, 10.26], [2.58, 7.45, 11.42], [5.16, 5.96, 12.52], [2.58, 4.47, 13.58], [2.63, 7.45, 14.63], [0.05, 5.96, 15.62], [2.83, 4.44, 16.91], [2.33, 7.41, 17.99], [4.84, 5.9, 18.59], [1.31, 2.11, 31.05], [0.02, 4.34, 31.05], [2.6, 4.34, 31.05], [3.89, 2.1, 31.14], [3.88, 5.09, 28.98], [5.16, 2.85, 28.98], [2.6, 2.84, 28.98], [1.3, 5.08, 28.99], [1.3, 2.1, 26.92], [0.01, 4.33, 26.92], [2.59, 4.34, 26.92], [3.89, 2.11, 26.92], [3.87, 5.06, 24.85], [0.01, 2.84, 24.83], [2.59, 2.84, 24.85], [1.3, 5.07, 24.85], [1.31, 2.09, 22.77], [0.01, 4.35, 22.77], [2.58, 4.33, 22.75], [3.85, 2.1, 22.78], [3.85, 5.05, 20.66], [5.15, 2.82, 20.79], [2.59, 2.85, 20.6], [1.3, 5.07, 20.59], [1.31, 6.58, 31.05], [0.02, 8.82, 31.05], [2.6, 8.82, 31.05], [3.89, 6.58, 31.14], [3.88, 0.62, 28.98], [5.16, 7.32, 28.98], [2.6, 7.32, 28.98], [1.3, 0.6, 28.99], [1.3, 6.58, 26.92], [0.01, 8.81, 26.92], [2.59, 8.81, 26.92], [3.89, 6.58, 26.92], [3.9, 0.58, 24.85], [0.01, 7.32, 24.85], [2.6, 7.31, 24.83], [1.31, 0.59, 24.85], [1.3, 6.57, 22.77], [0.03, 8.8, 22.75], [2.6, 8.82, 22.77], [3.92, 6.57, 22.78], [3.91, 0.58, 20.66], [0.01, 7.32, 20.6], [2.62, 7.29, 20.78], [1.3, 0.6, 20.59]], "largest_force_eV_per_A": 0.022}, "run_times": ["structure search with the learned potential PET-MAD and D3 (72 atoms): 181 s on 16 vCPUs (AMD EPYC).", "r²SCAN+rVV10 relaxation of a slab in our DFT code, 5 runs (24 to 72 atoms): 49 to 245 s each on 16 vCPUs (AMD EPYC).", "r²SCAN+rVV10 single point of a slab in our DFT code, 5 runs (24 to 72 atoms): 39 to 169 s each on 16 vCPUs (AMD EPYC, Intel Xeon)."]}